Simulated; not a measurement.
{"formula": "Cu2Ga2SeS3", "space_group": "C2", "property": "electric field gradients and quadrupole couplings", "method": {"name": "r²SCAN", "program": "dft", "known_error": "In our tests on 74 crystals, 83 quadrupole couplings of various elements lay typically 10% from the measured ones, and within 25% four times in five, though small ones can be far off."}, "notes": ["The gradients are for atoms at rest. Vzz is the tensor's principal value of largest size. A coupling is the size of eQVzz/h, for the isotope's tabulated quadrupole moment Q (Stone, IAEA, INDC(NDS)-0833, 2021). A site's number counts its element's sites in the structure's order.", "The remaining notes are on the crystal's structure and ground state.", "r²SCAN puts Cu's and Ag's filled d levels too high, so such a compound's gap is typically 0.6 to 1.1 eV too narrow, and can close."], "caution": "Some of these results are doubtful; see the notes after them.", "values": {"sites": {"Cu": {"Vzz_1e21_V_per_m2": 1.61, "asymmetry": 0.31, "Vzz_axis": "at 68° to its shortest bond (to S)", "isotope": "63Cu", "quadrupole_coupling_size_MHz": 8.56, "highest_NQR_line_MHz": 4.35}, "Ga": {"Vzz_1e21_V_per_m2": -0.45, "asymmetry": 0.74, "isotope": "69Ga", "quadrupole_coupling_size_MHz": 1.87, "highest_NQR_line_MHz": 1.02}, "Se": {"Vzz_1e21_V_per_m2": -17.7, "asymmetry": 0.71}, "S1": {"Vzz_1e21_V_per_m2": 6.97, "asymmetry": 0.98, "isotope": "33S", "quadrupole_coupling_size_MHz": 11.7, "highest_NQR_line_MHz": 6.72}, "S2": {"Vzz_1e21_V_per_m2": -7.57, "asymmetry": 0.76, "isotope": "33S", "quadrupole_coupling_size_MHz": 12.7, "highest_NQR_line_MHz": 6.94}}}, "structure": {"cell": {"a": 11.927, "b": 5.38, "c": 5.398, "beta": 116.68}, "sites": [["Cu", "4c", 0.1324, 0, 0.868], ["Ga", "4c", 0.1267, 0.4803, 0.3825], ["Se", "2a", 0, 0.7442, 0], ["S", "2b", 0, 0.2351, 0.5], ["S", "4c", 0.2498, 0.2353, 0.2522]], "relaxed_in": "r²SCAN", "starting_structure": "a calculated one from the Open Quantum Materials Database"}, "ground_state": {"method": "r²SCAN", "program": "dft", "energy_above_hull_meV_per_atom": 5, "magnetic_order": "none"}, "notes_on_the_results": {"notes": ["By Löwdin's projections, Cu's d orbitals hold 9.82 electrons, and dxy + dx²−y² − (dxz + dyz)/2 − dz² is −0.01, with z along the axis of Vzz. These counts move charge from anions to cations, so they compare only between sites with like neighbours, and to about 0.03 electron. A positive imbalance makes Vzz more positive, but uneven p orbitals, which aren't counted, often outweigh it.", "Where the asymmetry is near 1, Vzz's sign and axis say little."]}, "run_times": {"this_property": ["r²SCAN single point with electric field gradients (8 atoms, 245 k-points): 11 s on 4 vCPUs (AMD EPYC).", "r²SCAN single point (8 atoms, 245 k-points): 26 s on 4 vCPUs (Intel Xeon).", "Together these used 2.5 vCPU-minutes."]}}